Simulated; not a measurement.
{"formula": "SrHfCl6", "space_group": "R-3", "property": "relaxed structure and formation energy", "method": {"name": "r²SCAN+rVV10", "program": "dft"}, "notes": ["A learned potential took the relaxation's first steps, and DFT finished it. No distortion of lower symmetry was looked for, except any that an order of spins or orbitals brings, so the crystal may be unstable against one.", "The values with spin–orbit coupling rest on a further run, with no atom moved. All the others leave it out.", "The hull is built from a list of measured and predicted phases of these elements, in the same method. Most of those were relaxed by a learned potential and then loosely by DFT, which in a few left the potential's cell as it was.", "In our tests the cohesive energies of 22 transition metals missed by 0.4 eV per atom on average, and a compound carries its elements' errors in proportion.", "The formation energy is relative to fcc Sr (ferromagnetic in r²SCAN+rVV10, unlike the real metal; the moments lower that metal by about 8 meV per Sr atom), hcp Hf and Cl₂ molecules.", "The gap of a halide in r²SCAN+rVV10 is typically 25 to 35% too narrow, by our tests."], "values": {"formation_energy_eV_per_atom": -2.443, "energy_above_hull_meV_per_atom": 12, "cohesive_energy_eV_per_atom": 4.51, "band_gap_eV": 4.55, "gap_is_direct": false, "least_direct_gap_eV": 4.66, "density_g_per_cm3": 3.59, "volume_Å3_per_atom": 27.71, "magnetic_order": "none", "formation_energy_with_spin_orbit_eV_per_atom": -2.442, "band_gap_with_spin_orbit_eV": 4.49, "least_direct_gap_with_spin_orbit_eV": 4.56, "dimensions_of_bonding": 3, "is_polar": false, "nearest_neighbours_Å": {"Hf–Cl": 2.45, "Sr–Cl": 2.9}, "neighbours": {"Sr": "6 Cl at 2.90 Å [SrCl₆ octahedron]", "Hf": "6 Cl at 2.45 Å [HfCl₆ octahedron]", "Cl": "1 Hf at 2.45 Å and 1 Sr at 2.90 Å"}, "lowest_mixture_of_other_formulas": [{"formula": "HfCl4", "space_group": "P2/c", "share_of_atoms": 0.625, "formation_energy_eV_per_atom": -2.168, "structure_is_from": "the Materials Project"}, {"formula": "SrCl2", "space_group": "Pnma", "share_of_atoms": 0.375, "formation_energy_eV_per_atom": -2.932, "structure_is_by_analogy": true}], "energy_above_that_mixture_meV_per_atom": 12}, "structure": {"cell": {"a": 6.49, "c": 18.228}, "sites": [["Sr", "3a", 0, 0, 0], ["Hf", "3b", 0, 0, 0.5], ["Cl", "18f", 0.0313, 0.3242, 0.423]], "relaxed_in": "r²SCAN+rVV10", "before_relaxation": {"source": "a calculated one, made by putting other elements into a structure from the Materials Project or the Crystallography Open Database and relaxing it with the learned potential PET-OMat", "space_group": "R-3", "cell": {"a": 6.751, "c": 18.541}, "sites": [["Sr", "3a", 0, 0, 0], ["Hf", "3b", 0, 0, 0.5], ["Cl", "18f", 0.0088, 0.303, 0.4239]]}}, "notes_on_the_results": {"notes": ["Through its 6 Cl, Sr shares corners with 6 Hf. Through its 6 Cl, Hf shares corners with 6 Sr.", "Another structure of this formula, one built by analogy with a form of SrPtCl₆, in space group C2/c, lies 12 meV per atom below the crystal. That structure has a formation energy of −2.455 eV per atom and 26.5 Å³ per atom, and is listed with 16 atoms in its primitive cell. On its own mesh of k-points, that structure's gap is 4.2 eV in r²SCAN+rVV10.", "The SrCl₂ in the mixture lies 9 meV per atom below a measured form, which is in space group Fm-3m (COD 1541509).", "No moments survive from a start with parallel spins.", "The band gap is indirect, from a point near k = (0.29, −0.1, 0.67) to the zone-boundary point k = (0, 0.5, 1). The least direct gap lies at a point near k = (0.43, −0.19, 0.53). Here k is in the reciprocal axes of the conventional cell."], "on_the_method": {"known_error": "On compounds with a large volume per atom in our tests, it missed measured formation enthalpies by 0.06 eV per atom and volumes by 1.7% on average. Its competing phases and elements may have used any of our builds. Put on one zero, their energies agreed within 0.13 meV per atom in nine of ten, but about one magnetic run in fifty ended in another state."}}, "run_times": {"relaxation_and_ground_state": ["The learned potential PET-MAD, first guess at the structure, which DFT may not use (8 atoms): 12 s on 4 vCPUs (AMD EPYC).", "r²SCAN+rVV10 single point, 3 runs (8 atoms): from 4 s (3×3×3 k-mesh) to 13 s (200 k-points) on 4 vCPUs (Intel Xeon), summing to 28 s.", "r²SCAN+rVV10 relaxation (8 atoms, 50 k-points, 6 steps): 9 s on 4 vCPUs (Intel Xeon).", "r²SCAN+rVV10 single point with band energies, 3 runs (8 atoms, 50 k-points): from 8 s (bands at 15 k-points) to 10 s (bands at 70 k-points) on 4 vCPUs, summing to 27 s.", "r²SCAN+rVV10+SOC single point with band energies (8 atoms, 3×3×3 k-mesh, bands at 12 k-points): 6 s on 16 vCPUs (Intel Xeon).", "Together these used 6.7 vCPU-minutes."]}}